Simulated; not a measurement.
{"formula": "CoSnO3", "space_group": "R-3", "property": "band gap", "method": {"name": "HSE06, without phonons or spin–orbit coupling, but for the values that name the coupling", "program": "dft", "known_error": "In our tests on 44 magnetic insulators of 3d metals, HSE06 missed the measured gap, mostly an edge of absorption, by 0.7 eV on average, and was usually too wide."}, "notes": ["Whether the gap is direct is judged in the zone of the magnetic cell, which is twice as large as the crystal's primitive cell and folds its bands.", "Excitations within a partly filled d shell can absorb light far below this gap.", "That is with the moments along c, and is only an estimate, since a magnet's band edges may be other states in the two methods.", "The remaining notes are on the crystal's structure and ground state.", "r²SCAN+U can choose the wrong magnetic order, or give one to a crystal that really has none."], "structure": {"cell": {"a": 5.306, "c": 14.064}, "sites": [["Co", "6c", 0, 0, 0.1398], ["Sn", "6c", 0, 0, 0.3518], ["O", "18f", 0.0079, 0.3046, 0.2517]], "relaxed_in": "r²SCAN+U (U = 2.3 eV on Co)", "starting_structure": "a calculated one from the Materials Project"}, "values": {"band_gap_eV": 2.76, "gap_type": "indirect, but nearly direct", "least_direct_gap_eV": 2.78, "band_gap_with_spin_orbit_eV": 2.75, "sizes_of_the_largest_moments_within_atomic_spheres_μB": {"Co": 2.62}}, "ground_state": {"method": "r²SCAN+U", "program": "dft", "energy_above_hull_meV_per_atom": 26, "band_gap_eV": 2.02, "band_gap_with_spin_orbit_eV": 2.01, "magnetic_order": "antiferromagnetic"}, "notes_on_the_results": {"notes": ["The gap with spin–orbit coupling is HSE06's, less the 0.01 eV that the coupling takes from the gap in r²SCAN+U on this structure."]}, "run_times": {"this_property": ["HSE06 single point (20 atoms, 32 k-points, spin-polarised): 29 s on 16 vCPUs (AMD EPYC)."]}}